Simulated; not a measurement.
{"formula": "AgBr", "space_group": "Fm-3m", "property": "the elastic constants, and the bulk, shear and Young's moduli", "method": {"name": "small strains, starting from the crystal as relaxed in rev-vdW-DF2", "program": "VASP 6.6.1", "run_in": "rev-vdW-DF2", "as_run": ["VASP strained the relaxed crystal, in rev-vdW-DF2."], "in_general": "The cell is strained slightly along each independent direction, its atoms are relaxed, and the elastic constants are read from the stresses, in the ground state's own method and magnetic order. The moduli are Hill's means for a dense polycrystal at 0 K. They say how a perfect crystal gives at first, and nothing of when it yields or breaks. Our DFT code, VASP or ABINIT gives the forces and stresses, and our own scripts fit the constants to them. Outside our DFT code they also relax the atoms, and they correct VASP's stress for its cutoff."}, "notes": ["VASP strained the relaxed crystal, in rev-vdW-DF2."], "values": {"bulk_modulus_in_GPa": 46, "shear_modulus_in_GPa": 10, "Young's_modulus_in_GPa": 28}, "structure": {"cell": {"a": 5.763}, "sites": [["Ag", "4a", 0, 0, 0], ["Br", "4b", 0.5, 0.5, 0.5]], "relaxed_in": "rev-vdW-DF2", "starting_structure": "a measured one from the Crystallography Open Database"}, "notes_on_the_results": {"notes": ["Elastic constants in GPa (atoms relaxed under strains of about 1%): C₁₁ = 69.8, C₁₂ = 33.8, C₄₄ = 6.7.", "A polycrystal, by Hill's mean: bulk modulus 45.8 GPa, shear modulus 10.1 GPa, Young's modulus 28.1 GPa, Poisson's ratio 0.40."]}, "run_times": {"this_calculation": ["The learned potential PET-OMat, finite-difference Hessian to precondition DFT's relaxation, 2 runs (2 atoms): 1 s each on 4 vCPUs (AMD EPYC).", "VASP, rev-vdW-DF2 relaxation in a fixed cell for the elastic constants, 2 runs (2 atoms, 10×10×10 k-mesh, 1 step): 42 to 73 s each on 16 vCPUs.", "Together these used 31 vCPU-minutes."]}}